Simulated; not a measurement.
{"material": "amorphous Hf₅₈Si₄₂ oxide", "nominal_atomic_percent": {"Hf": 19.33, "O": 66.67, "Si": 14.0}, "how_its_cells_were_made": "The learned potential PET-MAD-S 1.6 cooled 6 melts of about 100 atoms (starting temperature 4100 to 4500 K) at 90 to 99 K/ps, with its pressure corrected to DFT's, to 45% of their starting temperature, and then to 300 K in a few ps. VASP, in r²SCAN+rVV10 without spin, then relaxed each glass's atoms and volume at 0 K. Springs kept the hot anions from pairing. So fast a quench leaves more disorder than a real glass has, and the composition may really crystallise or unmix.", "cell": "Number 4 of 6. One cell's values scatter about the glass's.", "atoms_in_the_cell": {"Hf": 19, "O": 66, "Si": 14}, "structure": {"method": "A learned potential's quench, last relaxed in r²SCAN+rVV10 by our DFT code.", "cubic_cell_side_angstrom": 10.826, "positions_angstrom": {"Hf": [[9.81, 9.35, 5.81], [8.58, 9.41, 2.73], [7.82, 6.84, 10.77], [0.88, 2.67, 4.48], [1.92, 2.95, 1.62], [5.09, 8.51, 1.62], [8.03, 6.23, 7.32], [6.2, 8.47, 5.12], [2.44, 6.24, 1.67], [1.73, 0.09, 7.59], [5.74, 5.34, 3.19], [0.19, 5.11, 9.84], [2.62, 0.08, 0.09], [3.65, 0.31, 5.04], [4.04, 2.28, 7.97], [10.36, 8.06, 8.75], [5.97, 10.65, 8.1], [5.05, 5.96, 8.17], [2.41, 7.98, 5.06]], "O": [[0.11, 9.64, 7.67], [4.13, 4.71, 1.7], [6.78, 6.57, 9.08], [3.49, 7.07, 8.54], [2.77, 6.86, 3.48], [9.1, 8.69, 10.15], [2.16, 3.93, 5.63], [2.42, 9.64, 9.35], [9.9, 0.43, 10.1], [7.11, 2.74, 5.49], [3.69, 4.37, 7.57], [5.77, 3.16, 0.16], [5.56, 7.39, 3.32], [7.49, 10.57, 9.33], [4.82, 1.02, 9.72], [0.87, 1.37, 2.89], [10.47, 2.9, 5.96], [6.45, 5.58, 1.03], [8.85, 7.66, 1.89], [7.44, 5.73, 4.09], [5.02, 0.88, 3.78], [3.96, 0.36, 7.16], [1.08, 1.75, 0.13], [6.49, 9.76, 2.98], [6.52, 10.01, 6.35], [3.75, 7.33, 0.81], [6.1, 0.93, 1.32], [0.1, 1.53, 8.17], [6.06, 1.98, 7.79], [3.57, 1.87, 0.92], [8.4, 10.48, 1.13], [9.55, 5.68, 0.66], [6.72, 4.5, 7.46], [4.05, 10.09, 1.09], [9.99, 5.93, 3.46], [6.2, 7.02, 6.53], [2.97, 2.58, 3.69], [4.9, 9.11, 8.64], [6.44, 3.44, 3.03], [1.74, 1.0, 5.79], [2.47, 1.5, 8.87], [2.61, 9.04, 6.99], [2.19, 10.06, 3.88], [1.09, 4.71, 8.06], [1.62, 4.6, 0.45], [2.43, 6.38, 6.27], [0.67, 7.12, 1.68], [7.67, 1.18, 3.45], [9.31, 6.16, 8.95], [0.99, 4.0, 3.0], [8.97, 3.56, 3.86], [4.2, 2.37, 5.89], [8.23, 8.73, 4.64], [0.5, 8.29, 5.24], [4.64, 5.08, 9.87], [9.15, 5.34, 5.95], [9.51, 0.48, 6.15], [10.1, 3.29, 9.95], [4.51, 4.76, 4.64], [4.27, 9.16, 5.01], [10.34, 10.02, 3.47], [6.64, 8.3, 0.49], [1.29, 10.15, 1.36], [9.01, 8.0, 7.13], [0.86, 7.01, 9.63], [8.55, 2.51, 7.68]], "Si": [[6.26, 0.56, 2.86], [7.12, 2.98, 7.07], [8.64, 10.29, 10.39], [5.22, 4.65, 0.45], [3.62, 3.48, 4.88], [3.37, 8.65, 8.4], [9.82, 1.84, 6.95], [10.05, 6.53, 1.97], [5.11, 1.71, 0.34], [8.92, 5.14, 4.37], [2.23, 4.97, 6.97], [10.68, 1.82, 9.84], [7.55, 2.74, 3.94], [0.98, 10.54, 2.89]]}}, "density": {"method": "The volume that VASP's r²SCAN+rVV10 gave after the learned potential's quench.", "known_error": "It was 4% from the measured density (root mean square) in 45 oxide glasses and dense films.", "g_per_cm3": 6.33}, "thermal_conductivity": {"method": "Calculated by the harmonic theory of Allen and Feldman, in r²SCAN+rVV10 without spin, by our plane-wave PAW DFT code. That relaxed the cell's atoms again at its volume, to 0.003 eV/Å, and found its force constants by perturbation theory, at 500 eV and Γ. They were interpolated to 4×4×4 wavevectors, with the long-ranged forces of the Born charges. A mode's diffusivity sums its couplings to the others by the heat flux, and we gave that sum's delta function a Gaussian's standard deviation of 1.3 meV, which is four spacings of the lower half of the modes. The modes have Bose–Einstein statistics, and the structure is frozen at every temperature. Anharmonicity, the long free paths of sound waves, any electrons' heat and a film's interfaces are left out.", "known_error": "It usually reads low, and it failed its check on films. For about 55 bulk oxide glasses at room temperature, it gave a median 0.8 of the measured value, and 0.65 to 1.1 for eight in ten. About a quarter of those were measured as diffusivities, which we multiplied by our own heat capacities. For 19 oxide and nitride films the median was 0.8 too, but that range was 0.5 to 1.6, and it predicted the changes between one laboratory's films no better than assuming none. In–Zn and In–Ga–Zn oxides read 0.45 to 0.75, and no oxide of Hf or Zr could be checked. Other temperatures are nearly unchecked, and the cold values can be much lower still, as Si₃N₄'s was at 100 K.", "cautions": ["Some of these results are doubtful; see the notes after them."], "at_300_k_w_per_m_k": 0.65, "along_x_y_and_z_at_300_k_w_per_m_k": [0.611, 0.66, 0.68], "by_temperature_w_per_m_k": {"100 K": 0.331, "150 K": 0.449, "200 K": 0.537, "250 K": 0.602, "300 K": 0.65, "400 K": 0.716, "500 K": 0.756, "600 K": 0.781}, "notes_on_the_results": {"cautions": ["In this cell, some interpolated modes away from Γ are imaginary, and are left out."]}}, "dielectric_response": {"method": "Perturbation theory in r²SCAN+rVV10 by our DFT code, on a shifted 2×2×2 mesh, with the ions' part from the harmonic modes at Γ. One soft mode can dominate that part in a cell.", "known_error": "These weren't themselves checked against measurements. In 356 oxide cells both constants were a median 2% above those of a method in VASP, whose static constant erred by about 25% against measured oxides. That one was 1.6 to 1.8 times too high for five of nine films with much La or Zr, and only 0.4 to 0.6 of the four highest measured constants, those of Nb₂O₅, SrTa₂O₆, LaLuO₃ and a bismuth borate.", "electronic_dielectric_constant": 3.41, "static_dielectric_constant": 11.5, "mean_born_charges_e": {"Hf": 4.75, "O": -2.12, "Si": 3.57}}, "run_times": ["r²SCAN+rVV10 relaxation, perturbation theory with a field and Allen–Feldman sums in our DFT code (99 atoms): 675 s on 16 vCPUs (AMD EPYC)."]}